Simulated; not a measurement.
{"defect": "a vacancy of O", "place": "2.6 Å into the amorphous In₂O₃ from interface 2, amorphous In₂O₃ over amorphous HfO₂", "stack": "amorphous HfO₂ on amorphous In₂O₃", "series": ["the O vacancy in a stack of amorphous HfO₂ on amorphous In₂O₃, by its depth at interface 2, amorphous In₂O₃ over amorphous HfO₂"], "model": "The clean cell has 250 atoms and is 11.0 × 11.0 Å in the plane. It repeats 14 Å of amorphous In₂O₃ and 12 Å of amorphous HfO₂, with no vacuum. The periodic stack has 14 Å of amorphous In₂O₃ and 12 Å of amorphous HfO₂, with two abrupt interfaces and no hydrogen. Both glasses were melted and quenched together, with walls to keep their cations from mixing, on the learned potential NEP89, and then annealed on the learned potential PET-MAD, while a restraint kept the layers from polarising along the normal. This one was chosen from 8 that r²SCAN relaxed, by their energies, gaps, built-in fields and odd coordinations. r²SCAN aged it by keeping whichever of 420 local disturbances lowered it without ordering the glass further, and relaxed its atoms and its period at a fixed area. It is one model of many possible local structures.", "method": "Plane-wave PAW DFT in our DFT code, with waves that fade out about a cutoff of 510 eV and end at 561, the one k-point (¼, ¼, ¼) and 0.01 eV of Gaussian smearing. The meta-GGA r²SCAN and the screened hybrid HSE06 each relaxed all the atoms, at a fixed lattice. The learned potential PET-MAD, which knows no charge, relaxed 46 starts near this site and proposed 14 forms. Rough neutral single points, and then the relaxed states' orbitals, suggested which charges could be stable with the Fermi level between about -0.2 and 2.3 eV on HSE06's scale below. No charge past ±4 was tried, nor past ±2 in a cell that differs from the clean one only by an O atom or an added H. r²SCAN relaxed the likeliest forms, and some that were built by rule, with the charge +2 or 0. In each charge that it held, it also relaxed any new form among the lowest two that another learned potential found from those forms and 32 or more distortions. That search had two rounds, whose starts and forms are counted together, repeats included. The second had more and other distortions, and handed up to twice as many forms to r²SCAN. HSE06 relaxed the lowest of them and further starts, with the charge +2 or 0. Each charge's lowest state was then solved again, in every functional, with a free spin and a search for lower electronic states. A charge counts only if it stays at the defect. Its periodic images are removed by this study's own solution of Komsa and Pasquarello's model, with a Gaussian charge and a fitted dipole between layers of calculated permittivity, lined up at the far atoms. As a check, HSE06 relaxed each state again in a cell of twice the area, without that search. A layer's band edges are calculated apart, in the same functional on a k-mesh, and lined up by the potential at its inner atoms. They are the bulk material's, and lack a thin layer's confinement, though a monolayer's are those of the lone sheet. A crystal's have r²SCAN's shift from spin–orbit coupling, which nothing else has, and a glass's lie in the tails of its bands. No energy has vibrations or temperature.", "known_errors": "Against 10 measured levels of dangling bonds at Si and SiC under SiO₂, HSE06 was 0.58 eV off on average (28% of the gap). That failed our check, as it did no better between like cases than predicting no change. On Si its +1/0 levels were on average 0.31 eV too low (28%), and its 0/−1 levels 0.13 eV too high (12%). On SiC those of a C adatom over a second-layer C, which may not be the measured centre, were 2.01 eV too high (62%). Against 46 measured levels of main-group defects in bulk crystals, placed in the middle of such stacks' channels, HSE06 gave a value for 43, and was 0.13 eV off on average (7% of the gap). That missed our marks, but beat predicting no change between like cases. Against 24 measured levels of transition metals placed likewise, HSE06 was 0.18 eV off on average (13% of the gap). That passed our check. Against 9 measured levels in insulators, which are less surely assigned, HSE06 gave a value for 7, and was 0.54 eV off on average (8% of the insulator's calculated gap), mostly too low. That missed our marks, but beat predicting no change between like cases. Against 36 measured valence offsets at insulators, HSE06 was 0.73 eV off on average (36% of their size), mostly too low. That missed our marks, but beat predicting no change between like cases. HSE06's isotropic hyperfine couplings were a median of 22% from 9 measured ones. That missed our marks, but beat predicting no change between like cases. A 4×4 k-mesh moved r²SCAN's formation energies of seven defects by up to 0.03 eV (about 1%) in a stack on Si that is 12 Å wide, and a Si vacancy's by 0.18 eV (about 5%) in one of 11 Å. The search for forms had one round unless the method says two, and it can miss a lower one, above all in a glass. After one round, a harder search put some charge over 0.1 eV lower in r²SCAN in 18 of 70 random defects, by 0.55 eV on average (19% of those formation energies) and up to 1.3. After two, a third round did so in 8 of 50 others, by 0.47 eV on average (23% of those formation energies) and up to 1.0. A state with fewer than two unpaired electrons had our DFT code's light search for lower electronic states, and its standard one lowered none of 180 such states. In 139 defects, VASP's r²SCAN levels on the same structures differed by 0.02 eV on average (0.8% of the first layer's HSE06 gap).", "notes": ["In HSE06's charge +2 the atoms that have moved or rebonded reach nearly or right across the cell, so that form may need its own periodic images. ", "No vacancy was annealed. An ionic glass can close up around an ionised one, so charge +2 may reach lower forms, which would raise its levels. In two bulk cells of amorphous IGZO, anneals gained 0.5 to 0.9 eV, though much of that may have been the glass's own ageing.", "None of the other charges that were tried gave HSE06 a deep level in that range. This cell can't show a shallow level."], "conventions": "Edges, levels and orbitals count from each functional's own valence edge of amorphous In₂O₃, where that layer comes nearest to the defect. A formation energy has the Fermi level there, and exchanges atoms with O₂ molecules. Atoms keep their numbers in the clean stack. The near atoms' places count from the defect's centre, with z across the layers. Each is at its periodic image nearest that, so a bond may cross the cell's edge. An IAO charge is an atom's charge in our DFT code's intrinsic atomic orbitals.", "the_site_in_the_clean_stack_in_HSE06": {"atoms": [{"atom": "O53", "bonds_angstrom": ["In 2.090", "In 2.115", "In 2.188", "In 2.218"], "bond_angles_degrees": [98.9, 103.8, 106.6, 108.2, 110.4, 125.6], "iao_charge": -0.82}], "distances_between_its_neighbours_angstrom": [3.29, 3.39, 3.41, 3.53, 3.54, 3.8]}, "band_edges_eV": {"HSE06": {"amorphous In₂O₃": {"valence": 0.0, "conduction": 2.04}, "amorphous HfO₂": {"valence": -0.04, "conduction": 5.51}}, "HISS": {"amorphous In₂O₃": {"valence": 0.0, "conduction": 2.96}, "amorphous HfO₂": {"valence": -0.06, "conduction": 6.29}}, "TASK": {"amorphous In₂O₃": {"valence": 0.0, "conduction": 2.02}, "amorphous HfO₂": {"valence": -0.04, "conduction": 5.27}}, "r²SCAN": {"amorphous In₂O₃": {"valence": 0.0, "conduction": 1.12}, "amorphous HfO₂": {"valence": -0.01, "conduction": 4.44}}}, "lowest held charges as the Fermi level rises through the gap of amorphous In₂O₃": {"HSE06": ["+2"], "HISS": ["+2"], "TASK": ["+2"], "r²SCAN": ["+2"]}, "charge_states": [{"charge": "+2", "formation_energy_eV": {"HSE06": -3.44, "HISS": -4.29, "r²SCAN": -1.66}, "in_HSE06": {"net_spin_moment_mu_B": 0, "atoms": [{"atom": "In14", "bonds_angstrom": {"O54": 2.084, "O216": 2.119, "O77": 2.125, "O215": 2.142, "O82": 2.353, "O211": 2.387}, "iao_charge": 1.21, "iao_charge_in_the_clean_stack": 1.23}, {"atom": "In25", "bonds_angstrom": {"O63": 2.083, "O77": 2.089, "O80": 2.109, "O182": 2.121, "O192": 2.188}, "iao_charge": 1.19, "iao_charge_in_the_clean_stack": 1.18}, {"atom": "In9", "bonds_angstrom": {"O63": 2.109, "O213": 2.12, "O71": 2.191, "O94": 2.211, "O211": 2.219, "O114": 2.375}, "iao_charge": 1.22, "iao_charge_in_the_clean_stack": 1.22}, {"atom": "In37", "bonds_angstrom": {"O54": 2.105, "O71": 2.142, "O83": 2.165, "O80": 2.173, "O223": 2.216, "O240": 2.298}, "iao_charge": 1.21, "iao_charge_in_the_clean_stack": 1.22}, {"atom": "In2", "bonds_angstrom": {"O223": 2.101, "O67": 2.116, "O54": 2.212, "O122": 2.235, "O73": 2.259, "O216": 2.342}, "iao_charge": 1.26, "iao_charge_in_the_clean_stack": 1.25}, {"atom": "O79", "bonds_angstrom": {"In48": 2.119, "In8": 2.156, "In4": 2.189}, "bond_angles_degrees": [102.0, 105.9, 117.1], "iao_charge": -0.8, "iao_charge_in_the_clean_stack": -0.79}, {"atom": "In10", "bonds_angstrom": {"O72": 2.079, "O241": 2.117, "O82": 2.131, "O62": 2.259, "O176": 2.299}, "iao_charge": 1.23, "iao_charge_in_the_clean_stack": 1.23}, {"atom": "O77", "bonds_angstrom": {"In25": 2.089, "In14": 2.125, "Hf151": 2.131}, "bond_angles_degrees": [106.3, 106.7, 122.2], "iao_charge": -0.82, "iao_charge_in_the_clean_stack": -0.82}], "distances_across_the_defect_angstrom": {"In25–In37": 3.52, "In14–In25": 3.69, "In25–In9": 3.75, "In9–In37": 3.85, "In14–In37": 3.85, "In14–In9": 4.03}, "new_bonds_angstrom": {"In2–O216": 2.34, "In9–O114": 2.37, "In14–O211": 2.39, "In22–O240": 2.3, "In33–O92": 2.48, "In35–O101": 2.41, "Hf138–O215": 2.44}, "broken_bonds_angstrom": {"In2–O79": 2.86, "In10–O77": 2.68, "In22–O114": 3.24, "In24–O61": 2.82, "In43–O62": 2.74}, "largest_move_of_a_host_atom_angstrom": {"within 5 Å": 0.61, "beyond": 0.35}, "included_correction_for_periodic_images_eV": 0.2, "near_atoms_angstrom": {"O54": [1.62, 0.11, 1.17], "In14": [1.73, 1.06, -0.68], "O211": [-0.38, 2.17, -0.5], "O77": [1.29, -0.74, -1.72], "In25": [-0.41, -1.88, -1.3], "In37": [0.18, -1.11, 2.09], "O63": [-2.11, -0.71, -1.01], "O71": [-1.6, 0.06, 1.89], "In9": [-2.23, 1.1, 0.07], "O80": [-0.28, -2.67, 0.65], "O216": [2.09, 2.76, 0.53], "O192": [-0.66, -1.08, -3.32], "O215": [1.66, 1.81, -2.69], "O223": [0.67, 0.43, 3.6], "In2": [2.01, 1.72, 2.63], "O82": [3.74, -0.15, -0.64], "O240": [2.14, -2.3, 2.15], "Hf151": [1.2, -0.24, -3.79], "O213": [-2.68, 2.53, 1.56], "O73": [0.23, 3.11, 2.74], "O94": [-3.44, 1.59, -1.72], "O83": [-0.99, -2.31, 3.47], "O114": [-4.34, 0.1, 0.54], "O62": [2.44, -3.46, -1.11], "O182": [-0.33, -3.75, -2.3], "In10": [3.74, -1.82, -1.96], "O122": [4.09, 1.22, 1.98], "O72": [3.1, -0.92, -3.72], "O176": [-5.06, -1.17, -2.02], "O67": [3.18, 3.45, 3.02], "O79": [3.67, 1.04, 4.86], "O241": [4.79, -3.53, -2.62], "In48": [4.62, 2.9, 4.49], "In4": [5.27, -0.45, 4.91], "In8": [2.64, 1.43, 6.71]}}}], "to_add_to_HSE06's_formation_energies_eV": {"with O from amorphous In₂O₃ that is in equilibrium with the element In": -2.47}, "charges_tried_and_not_held": {"HSE06": {"0": "an electron lay in the stack's own empty states, wholly or in part"}, "r²SCAN": {"0": "an electron lay in the stack's own empty states, wholly or in part"}}, "agreement_of_the_functionals": {"formation_energies_of_one_sign": "1 of 1"}, "run_times": ["r²SCAN relaxation in our DFT code, 8 runs (249 to 250 atoms): 114 to 491 s each on 16 vCPUs (AMD EPYC, AMD EPYC 9755, Intel Xeon, Intel Xeon 6975P-C).", "search of the defect's forms with the learned potential PET-MAD, 2 runs (249 atoms): 263 to 376 s each on 16 vCPUs (AMD EPYC).", "r²SCAN single point with a search for lower states in our DFT code, 2 runs (249 to 250 atoms): 163 to 207 s each on 32 vCPUs (AMD EPYC, Intel Xeon).", "r²SCAN rough single points on the proposed forms in our DFT code, 2 runs (249 atoms): 218 to 345 s each on 16 vCPUs (Intel Xeon).", "relaxations with a learned potential, and not DFT, 2 runs (249 atoms): 6 to 18 s each on one shared H100.", "r²SCAN relaxation in our DFT code, 2 runs (249 atoms): 14 to 16 s each on one H100.", "HSE06 relaxation in our DFT code (250 atoms): 29 s on one H200.", "HSE06 single point with a search for lower states in our DFT code (250 atoms): 55 s on one H200.", "HSE06 relaxation in our DFT code, 3 runs (249 to 499 atoms): 26 to 68 s each on one H100.", "HSE06 single point with a search for lower states in our DFT code (249 atoms): 71 s on one H100.", "HISS single point with a search for lower states in our DFT code (249 atoms): 78 s on one H100.", "HISS single point with a search for lower states in our DFT code (250 atoms): 83 s on one H200.", "TASK single point with a search for lower states in our DFT code, 2 runs (249 to 250 atoms): 154 to 334 s each on 32 vCPUs (AMD EPYC, AMD EPYC 9755).", "HSE06 relaxation in our DFT code (500 atoms): 877 s on 60 vCPUs (Intel Xeon)."]}